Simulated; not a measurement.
{"formula": "Li3AgHg", "space_group": "C2/c", "property": "orbital make-up of the electronic states", "method": {"name": "r²SCAN, with Löwdin's projections of the states", "program": "our DFT code", "known_error": "In our tests on 61 crystals, our DFT code and VASP agreed within 0.05 eV on a centre and 1 point on a share nine times in ten, but another choice of orbitals often changes a share by 10 to 60% of itself, and typically moves a centre by 0.1 eV, or by 0.3 for an early metal's d and 0.7 for a metal's p."}, "notes": ["Our DFT code projects the states on free atoms' orbitals, made orthogonal by Löwdin's method, and our own script averages over energy, so counts and shares are approximate.", "A shell's centre is the mean energy of the middle 80% of its filled states, over all its element's atoms, and its marks are the means around their 10% and 90% points. Its count includes its share of the bonds, so a formally empty shell has one too.", "Energies are from the Fermi level, and states are counted down to −12 eV, or −17 for Hg 5d. A shell may have gaps between its marks, so its centre is a mean and needn't be a level. Weight in a distant band can pull a mark far out, and the centre too.", "Densities of states are of both spins, and are converged to about 5%, except beside narrow peaks and in dips. Those at the Fermi level are averaged over about 0.1 eV, so beside a steep edge they take in its tail.", "These states are calculated without spin–orbit coupling, which would split Hg 5d."], "caution": "Some of these results are doubtful; see the notes after them.", "values": {"filled_shells": {"Ag 4d": {"electrons_per_atom": 9.9, "centre_eV": -4.82, "lower_mark_eV": -5.3, "upper_mark_eV": -4.5}, "Hg 5d": {"electrons_per_atom": 9.9, "centre_eV": -7.71, "lower_mark_eV": -7.8, "upper_mark_eV": -7.5}}, "states_at_the_fermi_level_per_eV_per_atom": 0.3, "mean_states_per_eV_per_atom_in_ranges_from_the_fermi_level": {"−1.5 to 0 eV": 0.28, "−0.3 to 0 eV": 0.32, "0 to 0.3 eV": 0.3, "0 to 1.5 eV": 0.3}, "shares_at_the_fermi_level_percent": {"Ag 4d": 2, "Hg 5d": 1, "the rest": 98}, "states_at_the_fermi_level_per_eV_per_atom_of_its_element": {"Ag 4d": 0.027, "Hg 5d": 0.01}}, "structure": {"cell": {"a": 4.811, "b": 14.777, "c": 4.813, "beta": 101.91}, "sites": [["Li", "4e", 0, 0.0529, 0.25], ["Li", "4e", 0, 0.2495, 0.25], ["Li", "4e", 0, 0.4456, 0.25], ["Ag", "4e", 0, 0.8506, 0.25], ["Hg", "4e", 0, 0.6472, 0.25]], "relaxed_in": "r²SCAN", "starting_structure": "a calculated one from the Alexandria database"}, "ground_state": {"method": "r²SCAN", "program": "our DFT code", "energy_above_hull_meV_per_atom": 15, "magnetic_order": "none"}, "notes_on_the_results": {"notes": ["Within 1.5 eV of the Fermi level the density of states, per eV and atom and averaged over about 0.1 eV, is highest (0.33) at +0.90 eV. Within 1.5 eV of the Fermi level it is lowest (0.20) at the lower end of that range.", "The rest of the states lies in shells that aren't named, such as most elements' outer s, or in no orbital, as between the atoms. At the Fermi level it is so large that the named shells are a poor description. Most metals' empty p shells aren't projected on, so their neighbours' counts and shares take in part of that weight."]}, "run_times": {"this_property": ["Our DFT code, r²SCAN single point with density of states (10 atoms, 8×8×8 k-mesh, 3,150-point k-mesh for the density of states): 65 s on 16 vCPUs (Intel Xeon)."]}}